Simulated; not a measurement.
{"formula": "Sm3GaO6", "space_group": "Cmc2_1", "property": "second-order optical susceptibility", "method": {"name": "r²SCAN perturbation theory to third order, for the electrons at low frequency with the ions held", "program": "Our DFT code, with our own scripts for the figures over directions", "known_error": "In our tests on 17 crystals with gaps over 1.5 eV in r²SCAN, a main entry was typically 15% from the one measured with infrared light and at worst 3 times it, in NaNO₂, and small entries were far rougher."}, "notes": ["The response has local fields but no excitons, and keeps r²SCAN's own gap, which is about 4.3 eV on its k-mesh, though a mesh can miss the band edges.", "d is half of χ⁽²⁾, in Voigt's notation with x, y and z along a, b and c. Symmetry, and Kleinman's at low frequency, gives the entries that aren't listed, and all change sign in the inverted crystal.", "A powder's d is Kurtz and Perry's root mean square over orientations, which ignores phase matching. The largest d is a size, without its sign.", "The tests that give the known error had no compound of Sm.", "The remaining notes are on the crystal's structure and ground state.", "Sm is calculated as trivalent, with its 4f electrons held in the core, so their moment and levels are left out. Its PAW file is pslibrary's, regenerated with an added f projector that was set by agreement with VASP.", "Sm's empty 4f level may really lie below the conduction band, and narrow the gap.", "The gap in r²SCAN is usually too narrow, unless a real 4f level lies inside it."], "structure": {"cell": {"a": 9.072, "b": 11.37, "c": 5.527}, "sites": [["Sm", "4a", 0, 0.1034, 0], ["Sm", "8b", 0.1928, 0.3942, 0.0454], ["Ga", "4a", 0, 0.3077, 0.5782], ["O", "4a", 0, 0.2845, 0.2488], ["O", "4a", 0, 0.4591, 0.7121], ["O", "8b", 0.1554, 0.2386, 0.7489], ["O", "8b", 0.1597, 0.0142, 0.2742]], "relaxed_in": "r²SCAN", "starting_structure": "a measured one from the Crystallography Open Database"}, "values": {"powder_d_pm_per_V": 1.3, "largest_d_with_pump_and_harmonic_polarised_alike_pm_per_V": 2.2, "light_polarised_for_that_d": "along c", "d_pm_per_V": {"d33": -2.2, "d31": 1.39, "d32": 1.07}, "refractive_indices_for_light_polarised": {"along a": 1.984, "along b": 1.978, "along c": 2.012}, "miller_ratio_pm_per_V": 0.05}, "ground_state": {"method": "r²SCAN", "program": "our DFT code", "energy_above_hull_meV_per_atom": 0, "magnetic_order_without_4f_moments": "none"}, "notes_on_the_results": {"notes": ["Miller's ratio is the powder's d over the cube of the mean linear susceptibility. The run bounds its own numerical error at 0.05 pm/V in an entry of d."]}, "run_times": {"this_property": ["Our DFT code, r²SCAN DFPT Raman tensors and χ⁽²⁾ with their ground state (20 atoms, 3×3×3 k-mesh, 96-point k-mesh for the field's response in a reduced basis): 14 min on 16 vCPUs (AMD EPYC)."]}}